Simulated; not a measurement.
{"formula": "LaCuTeS", "space_group": "P2_1/c", "property": "Seebeck coefficient against doping and temperature", "of": {"carriers": "electrons"}, "method": {"name": "Boltzmann equation at a constant relaxation time, on r²SCAN's bands with spin–orbit coupling", "program": "The DFT code and BoltzTraP2 26.3.1", "known_error": "In our tests on 18 doped crystals with gaps under 1 eV in r²SCAN, it missed 76 measured coefficients by 24 μV/K in the median, and nine in ten by under 100."}, "notes": ["BoltzTraP2 interpolated the bands from 154 k-points that symmetry leaves distinct, and misses further points near the edges by about 1 meV.", "Each mass is that of one parabolic band with as many electrons and the same conductivity or Seebeck coefficient. Those are of the electrons alone, and count the undoped crystal's own among them.", "The values without an axis are for grains of all orientations side by side. In so low a symmetry the axes are the conductivity's principal ones, which are found anew at each doping and temperature.", "While one sign of carrier conducts, the coefficient depends on how the relaxation time changes with energy, and not on its length. The second set of values has scattering in proportion to the density of states, which in doped crystals missed measurements by more, nearly always falling short, and sometimes had the wrong sign.", "The highest power factor is sought among the dopings of 10¹⁷ to 10²¹ per cm³ that give the coefficient the carriers' own sign, and leave the Fermi level within 0.5 eV of the gap.", "Doping only moves the Fermi level in the static crystal's bands, which is crude at 10²¹ per cm³. Phonon drag and polarons are left out, and whether the crystal can be so doped or so heated isn't calculated.", "The remaining notes are on the crystal's structure and ground state.", "r²SCAN puts Cu's and Ag's filled d levels too high, so such a compound's gap is typically 0.6 to 1.1 eV too narrow, and can close.", "With spin–orbit coupling a gap in r²SCAN is usually too narrow, so it needn't be nearer the real one than the gap without."], "caution": "Some of these results are doubtful; see the notes after them.", "structure": {"cell": {"a": 6.514, "b": 7.792, "c": 7.512, "beta": 94.69}, "sites": [["La", "4e", 0.1428, 0.0292, 0.2765], ["Cu", "4e", 0.4289, 0.6541, 0.4564], ["Te", "4e", 0.3805, 0.1088, 0.7228], ["S", "4e", 0.0948, 0.7277, 0.4999]], "relaxed_in": "r²SCAN", "starting_structure": "a measured one from the Crystallography Open Database"}, "values": {"net_doping_per_cm3": [1e+18, 1e+19, 1e+20, 1e+21], "seebeck_coefficient_microvolt_per_K": {"300 K": [-428, -236, -86, -22], "600 K": [-488, -330, -153, -42], "900 K": [-138, -346, -201, -62]}, "seebeck_coefficient_with_scattering_by_density_of_states_microvolt_per_K": {"300 K": [-365, -179, -46, -7], "600 K": [-415, -266, -96, -6], "900 K": [-95, -278, -136, -10]}, "seebeck_coefficient_by_axis_microvolt_per_K": {"best conducting": {"300 K": [-425, -234, -82, -17], "600 K": [-495, -323, -145, -33], "900 K": [-230, -349, -189, -50]}, "second": {"300 K": [-433, -243, -94, -30], "600 K": [-488, -342, -166, -57], "900 K": [-86, -352, -218, -80]}, "third": {"300 K": [-433, -243, -98, -15], "600 K": [-442, -348, -174, -36], "900 K": [112, -307, -224, -60]}}, "conductivity_over_relaxation_time_1e18_per_ohm_m_s": {"300 K": [0.062, 0.6, 5.1, 30], "600 K": [0.055, 0.52, 4.6, 28], "900 K": [0.2, 0.49, 4.1, 27]}, "conductivity_over_relaxation_time_by_axis_1e18_per_ohm_m_s": {"best conducting": {"300 K": [0.13, 1.2, 10, 47], "600 K": [0.11, 1.0, 8.8, 45], "900 K": [0.32, 0.9, 7.6, 42]}, "second": {"300 K": [0.046, 0.45, 4.1, 32], "600 K": [0.045, 0.42, 4.0, 31], "900 K": [0.19, 0.43, 3.7, 30]}, "third": {"300 K": [0.013, 0.13, 1.2, 9.2], "600 K": [0.013, 0.12, 1.2, 8.8], "900 K": [0.08, 0.13, 1.1, 8.2]}}, "undoped_seebeck_coefficient_microvolt_per_K": {"300 K": -44, "600 K": -62, "900 K": -50}, "undoped_seebeck_coefficient_with_scattering_by_density_of_states_microvolt_per_K": {"300 K": 214, "600 K": 35, "900 K": -23}, "undoped_seebeck_coefficient_by_axis_microvolt_per_K": {"best conducting": {"300 K": -276, "600 K": -211, "900 K": -158}, "second": {"300 K": 152, "600 K": 38, "900 K": 8}, "third": {"300 K": 495, "600 K": 282, "900 K": 199}}, "undoped_conductivity_over_relaxation_time_1e18_per_ohm_m_s": {"300 K": 3.6e-05, "600 K": 0.018, "900 K": 0.19}, "undoped_conductivity_over_relaxation_time_by_axis_1e18_per_ohm_m_s": {"best conducting": {"300 K": 6e-05, "600 K": 0.029, "900 K": 0.29}, "second": {"300 K": 3.2e-05, "600 K": 0.017, "900 K": 0.18}, "third": {"300 K": 1.4e-05, "600 K": 0.0077, "900 K": 0.085}}, "undoped_carriers_of_each_sign_per_cm3": {"300 K": 290000000000000.0, "600 K": 1.8e+17, "900 K": 2.3e+18}, "fermi_level_above_the_conduction_band_bottom_eV": {"300 K": [-0.06, 0.0, 0.11, 0.4], "600 K": [-0.19, -0.07, 0.09, 0.4], "900 K": [-0.26, -0.15, 0.04, 0.38]}, "conductivity_mass_in_electron_masses": {"300 K": [0.46, 0.47, 0.55, 0.95], "600 K": [0.54, 0.55, 0.61, 0.99], "900 K": [0.63, 0.63, 0.68, 1.1]}, "seebeck_mass_in_electron_masses": {"300 K": [0.6, 0.61, 0.65, 0.72], "600 K": [0.64, 0.65, 0.68, 0.7], "900 K": [0.68, 0.68, 0.7, 0.71]}, "highest_power_factor_over_relaxation_time_1e10_W_per_m_K2_s": {"300 K": 4.2, "600 K": 11, "900 K": 18}, "doping_at_that_power_factor_per_cm3": {"300 K": 4e+19, "600 K": 1e+20, "900 K": 2e+20}, "seebeck_coefficient_at_that_power_factor_microvolt_per_K": {"300 K": -135, "600 K": -143, "900 K": -152}, "gap_of_these_bands_eV": 0.54}, "ground_state": {"method": "r²SCAN", "program": "dft", "energy_above_hull_meV_per_atom": 0, "magnetic_order": "none"}, "notes_on_the_results": {"notes": ["The undoped crystal's own electrons and holes change the coefficient by 10 μV/K or more up to 10¹⁸ per cm³ at 600 K and up to 10¹⁹ at 900 K, and the second set's often at heavier doping and lower temperature too. Those values hang on the gap, and on giving electrons and holes the same relaxation time. r²SCAN usually makes a gap too narrow. HSE06 gives these bands a gap of 0.87 eV.", "The bands have a gap of 0.54 eV, against a gap of 0.68 eV without spin–orbit coupling. r²SCAN puts empty f bands too low and filled ones too high, so these results would be unreliable if the narrow f bands of La lay near a band edge, which this calculation doesn't tell.", "Within 0.3 eV of their bottom, the conduction bands have minima at Γ (one valley).", "The undoped values hang on the gap, and the coefficient above all on the assumption that electrons and holes have the same relaxation time. At 300 and 600 K the two sets disagree even in its sign, so the bands alone don't settle it. At 300 K they hold only for a perfect crystal, since a real one's defects can outnumber so few carriers. At 300 K the coefficient can be tens of μV/K off, since the sums count no state over 18 kT from the Fermi level."]}, "run_times": {"this_property": ["r²SCAN+SOC single point with band energies, 3 runs (16 atoms, 54 k-points): from 40 s (bands at 38 k-points) to 77 s (bands at 74 k-points) on 16 vCPUs (AMD EPYC), summing to 3.0 min.", "BoltzTraP2, band interpolation and Boltzmann transport (16 atoms, 9 bands, 154 irreducible k-points): 4 s on 4 vCPUs (AMD EPYC).", "BoltzTraP2, band interpolation and search for valleys (16 atoms, 9 bands, 154 irreducible k-points): 3 s on 4 vCPUs (AMD EPYC).", "Together these used 49 vCPU-minutes."]}}